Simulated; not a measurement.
{"film": "Rh", "face": "Rh(111)", "precursor": "[RhCl(PF3)2]2", "co_reactants": ["Zn(C2H5)2"], "about": "A calculated cycle of thermal atomic layer deposition (ALD), in growth on one face of the film itself, so it says nothing of nucleation on another material. Its values are calculated, and use a measurement only where they say so. The precursor and the process may never have been tried, and volatility wasn't calculated. * marks an adsorbed species, (g) a gas and (s) a solid. Formulas show which atoms are joined, and no multiple bonds.", "caveat": "In rev-vdW-DF2's tests of this slab with Cl, CO and an adatom, a finer k-mesh than the energies' moved an energy of adsorption by up to 0.01 eV (0.6%), a wider cell (where the site was the same) by 0.04 eV (2.1%), and more held layers by 0.06 eV (3.0%), where the percentages are of those energies' mean size. The clean slab has no moment in rev-vdW-DF2, but r²SCAN+rVV10 has a magnetic state that is 3 meV an atom lower, which isn't used.", "series": ["Thermal ALD on Rh(111) with Zn(C2H5)2, in which the metal's precursor changes", "Thermal ALD on Rh(111) from [RhCl(PF3)2]2, in which the co-reactant changes", "Thermal ALD from [RhCl(PF3)2]2 and Zn(C2H5)2, in which the film or its face changes"], "conditions": "[RhCl(PF3)2]2 at 10 Pa for 2 s, then Zn(C2H5)2 at 100 Pa for 10 s, each followed by 5 s in vacuum. Single RhCl(PF3)2 units are in equilibrium with larger molecules, which are taken to land as such units with no barrier.", "method": {"slab": "The slab was cut from the crystal at rev-vdW-DF2's lattice (a = 3.811 Å), and is 6.6 Å thick, with its lowest 50% of atoms held.", "dft": "Plane-wave PAW DFT in our DFT code. Each adsorbed fragment and each step was calculated alone on a slab about 11 to 14 Å wide. Learned potentials proposed poses and paths, and rev-vdW-DF2 gave the structures and the adsorbates' harmonic vibrations. r²SCAN+rVV10, optB88-vdW and RPBE are single points on those. optB88-vdW is close kin to rev-vdW-DF2, so their agreement shows little. RPBE has no dispersion, and can leave a molecule unbound on those structures, which acts as a false barrier to its landing, so its kinetics means little for bulky precursors.", "network": "The steps were listed by rule: the loss of each ligand, the scissions of small fragments, chosen transfers of H and of ligands, and the ways to volatile products. A step outside that list may be faster. A metal complex or silane that any of our cycles doses is taken only in the pose in which it lands, even where a step makes it on the face. Some have a form that is lower by 0.2 to about 2 eV, so such a step can be far too slow. No step here joins C* to C2*, which can matter. The co-reactant by itself runs on all this cycle's steps, which depend on the precursor's ligands, so its own deposit, and whether growth counts as self-limited, can differ greatly between cycles on one face.", "rates": "Harmonic transition-state theory, on the adsorbates' own modes less a saddle's lowest, with those under 50 cm⁻¹ raised to that, and ideal gases with their full entropy. There's no tunnelling, and equivalent paths count once. Diffusion and a molecule's landing in its adsorbed state are assumed to have no barrier. An atom joins or leaves a solid, with no barrier, as a bare adatom. On a flat face a lone one usually lies well above the solid, so the last ligand may leave more easily at a real step or island. A metal atom can also do so with one of the face's O, as at a kink, and in a further run with one halogen. Either can give etching, which may or may not be real. Where DFT's layers of a compound film's own elements, or of Al or Zn, gather into islands, atoms also pass straight between those and the solids, which can speed etching as well as growth, though a step's values are a lone adatom's. Other atoms first have to leave theirs.", "simulation": "Our own mean-field rate equations, with 15 sites a nm² and nothing fitted to measurements, ran from the clean face for up to 100 cycles. Residues can go on building up for thousands, so even a growth that isn't marked as still changing may later fall, or stop. By-products never return, one with a metal, Si or B but no C or H leaves no faster than its vapour pressure in that functional allows (where it isn't also a reactant, and the calculated solids and 100 Pa of O2 can make it up; RPBE's is often many powers of ten above the others', and can give false etching), and the face keeps its structure. In a cycle, residues stay on top and block the face, and a solid that their chemical potentials favour is only noted. The precursor was also run by itself, on the steps that all its cycles on this face share, and once more with its metal's carbides, nitrides, oxides and phosphides free to grow and one atomic layer of the film within reach. Any carbon of its own can also become graphite, with no barrier, in a third such run, and in no other. In those three its own O, and its N except on a nitride, are crowded as its other fragments are. No other solid has a surface of its own, so the model can miss the growth of an oxide that ends a real window. The cycles ended sooner only where they repeated exactly, or were very slow to integrate. Any others are marked as still changing if their deposit varied by over 5% plus 0.005 atoms a nm² in the last 30, unless they swing. A swing's mean can depend on the time steps. Bare foreign adatoms that are under 1e-20 a site name no solid, unless the face also holds islands of them, or bare carbon chains. A gas whose solids weren't calculated is assumed to have another halide's vapour pressure: RhCl3 takes RhI3's. In rev-vdW-DF2 at 300 °C, 37 pairs of one metal's like chlorides, bromides and iodides, of which at least one was under 100 Pa, differed by a mean 0.8 powers of ten (6% of the free energy of vaporisation), and Mo's and Rh's fluorides by up to 4.", "crowding": "A fragment's binding weakens as in DFT's layers of it, or of one with the same two or more atoms other than H, and steeply beyond the densest, which a small cell can make too sharp for a large ligand. Any other, and NH3, is raised by the layer's spreading pressure times its van der Waals footprint, and if it's volatile by at most its binding. Any attraction in DFT's layers is left out, unless single atoms gather into islands. A gas with a calculated vapour pressure counts as volatile above 1e-4 Pa, a sharp switch that can itself start or stop the growth. Only this cycle's own layers lend their curves, so another cycle on this face may crowd the same fragment differently. A molecule that may lie on top of the layer takes almost no room, so one that evaporates slowly can pile up past a layer. A metal complex's saddle is raised as its reactants are, and any other by the mean of its two sides. There are no hydrogen bonds between unlike species, so NH3 and H2O are hindered too much. In 5678 of our rev-vdW-DF2 calculations of a fragment or a saddle in a layer of another, made after this rule was chosen, the mean rise was 0.52 eV, and 0.80 eV by this rule, whose mean error was 0.50 eV (77% of the rises' mean size). 40% of those layers were of O, CO, Cl or F, and 75% on pure metals. A full layer can jam, since a step's products need their whole size in it, which can give a false lack of growth. Growth can be very sensitive to those sizes: making one residue 7% smaller cut one cycle's a hundredfold, and giving fragments that differ only in H their own sizes, in place of one, moved some onsets by over 200 K, in several functionals alike. The model also assumes that H crowds only H, that bare metal atoms crowd only each other, that a co-reactant's own O, N, halogen, Si, B, Al or Zn species crowd only each other (but for O beside a halide or oxide precursor), and that all the rest crowd each other. In DFT's layers those groups do crowd each other. The assumption stands in for a real layer's defects and for reactions on top of it, so the groups' amounts can add up to more than a real face holds. One further run has a single group."}, "checks_against_measurements": ["This model missed our pass mark against published processes (70% of each outcome right, and temperatures within 50 K, better than guessing their median and 75% in order). So did an earlier version, whose cases guided its changes. It ran at its own doses, on flat faces, and is fitted to no case, but wasn't built blind to any. Growth counted, self-limited or not, at any temperature that the paper tried, unless one foreign solid stayed favoured. The figures are rev-vdW-DF2's. Its new cases are too few for a pass. Of 6 processes that grew the metal, it grew it in 3, but all of those are just old cases with one more dose. In 6 that grew an oxide or a nitride, it grew no metal, but nothing else either. For 7 precursors, its temperatures of decomposition were a mean 219 K from the published ones (42% of the absolute temperature; +162 K with its sign), or 120 K (23%; +40 K) if their carbon can become graphite, against 85 K for guessing their median. Many of the published ones are only upper bounds, and one is disputed. On the old cases, which are no test of the changes, it grew the metal in 19 of the 24 that did (RPBE in 4, and rev-vdW-DF2 in 2 if every adsorbate crowds every other), and wrongly in 3 of the 11 that didn't. It was off by 78 K (16%; +58 K) in 18 lowest reported temperatures of growth, against 47 K for guessing, and by 267 K (50%; +255 K) in 8 of decomposition, or 126 K (24%; +37 K) with graphite, against 86 K. Temperatures outside 50 to 650 °C count as those ends, and without graphite 9 of the 15 precursors didn't decompose below 650 °C. Most of the processes that grew the metal burn the ligands of Ru, Rh or Ir, and none confirms the model's growth from a chloride, or of a silicide or an aluminide.", "Against the tabulated enthalpies of 26 whole reactions of 12 precursors (halides, carbonyls and RuO₄), for each molecule of precursor, the mean absolute error was 1.57 eV (47% of the mean size) in rev-vdW-DF2, 1.59 (47%) in r²SCAN+rVV10, 1.94 (57%) in optB88-vdW and 1.76 (52%) in RPBE. Every one was too far uphill in every method, so the methods' spread doesn't show this error. VASP repeated three of them in all but RPBE, and was a further 0.05 to 0.36 eV uphill (2% to 13% of the error). In rev-vdW-DF2, 93 differences between them of over 0.3 eV (5.1 on average) were 15% off, and 95% had the right sign. So rev-vdW-DF2 missed our pass mark (0.5 eV and 15%). For 3 that burn two precursors' ligands, the mean absolute error was 5.53 eV (8.9% of the mean size) in rev-vdW-DF2, 4.46 (7.1%) in r²SCAN+rVV10, 5.67 (9.1%) in optB88-vdW and 4.88 (7.8%) in RPBE. So rev-vdW-DF2 missed our pass mark (the same).", "Against 15 barriers of small molecules on Ru, Rh, Ir and NiAl, derived from measurements (three are those of functionals that match molecular beams, one of them RPBE), the mean absolute error was 0.41 eV (46% of the mean size) in rev-vdW-DF2, 0.50 (55%) in r²SCAN+rVV10, 0.35 (39%) in optB88-vdW and 0.16 (18%) in RPBE. On average rev-vdW-DF2 put the 7 from the gas 0.56 eV (77%) too low, the 5 splittings on the surface 0.29 eV (31%) too low and the 3 recombinations 0.28 eV (22%) too high. In rev-vdW-DF2, 29 differences between them of over 0.2 eV (0.87 on average) were 58% off, and 86% had the right sign. So rev-vdW-DF2 missed our pass mark (0.2 eV and 25%, with differences under 50% off and 85% right in sign). RPBE met it. Trends between faces are barely tested. No measured case had a halogen, a precursor or a large ligand, or was on Mo or a silicide.", "Against 9 binding energies of H, O and small molecules on Ru, Rh and Ir, derived from measurements, the mean absolute error was 0.33 eV (29% of the mean size) in rev-vdW-DF2, 0.49 (43%) in r²SCAN+rVV10, 0.33 (29%) in optB88-vdW and 0.29 (25%) in RPBE. In rev-vdW-DF2, all of them were too strong. RPBE's error is mostly that of NH₃ and two alkanes, which it binds too weakly or not at all. In rev-vdW-DF2, 7 differences between them of over 0.2 eV (0.61 on average) were 25% off, and 100% had the right sign. So rev-vdW-DF2 missed our pass mark (0.2 eV and 25%, with differences under 50% off and 85% right in sign). Trends between faces are barely tested. No measured case had a halogen, a precursor or a large ligand, or was on Mo or a compound."], "this_network": {"fragments": 52, "steps": {"with a saddle": 58, "with no saddle on their lowest proposed path": 2, "with an estimated top": 5, "dropped, since a fragment of theirs falls apart by itself": 8}, "layers": 12}, "how_steps_are_given": "Each functional's list is the reaction energy and the barrier (electronic, in eV), and log10 of the rate constant per second at 200, 300 and 400 °C. All are for the bare face, and count from reactants that lie apart, so crowding changes them. A rate is the constant times each reactant's coverage, and a landing's is for one site at its dose's pressure. The bonds and the prefactor are rev-vdW-DF2's, and the prefactor goes with the electronic barrier at 300 °C. The lists of fastest steps rank only scissions, chosen transfers and desorption, and not additions or most other reverse steps, which may be faster.", "cycle": {"simulation": "rev-vdW-DF2's at 350 °C", "outcome": "self-limited growth, with solid C favoured", "its last cycle's balance for each Rh atom, to two figures, without traces but with side reactions, which an endless supply of gas can make huge": "0.38 [RhCl(PF3)2]2(g) + 0.23 RhCl(PF3)2(g) + 8300 Zn(C2H5)2(g) → Rh(s) + 0.053 Zn(C2H5)Cl(g) + 0.46 ZnCl2(g) + 8300 Zn(g) + 2 PF3(g) + 11000 C2H4(g) + 4400 C2H6(g) + 1700 C2H2(g) + 5600 H2(g)", "route": "One closed route along that cycle's net flows, for one unit of Rh. Others run beside it, so its net reaction needn't be the balance.", "net": {"reaction": "1/2 [RhCl(PF3)2]2(g) + 1/2 Zn(C2H5)2(g) → Rh(s) + 1/2 ZnCl2(g) + 2 PF3(g) + 1/2 C2H4(g) + 1/2 C2H6(g)", "electronic energy, and free energy at 200, 300 and 400 °C with each gas at 1 bar, in eV": {"rev-vdW-DF2": [0.32, -1.67, -2.05, -2.41], "r²SCAN+rVV10": [0.86, -1.13, -1.5, -1.87], "optB88-vdW": [0.35, -1.63, -2.01, -2.38], "RPBE": [0.12, -1.87, -2.25, -2.61]}, "agreement": "The functionals agree on the sign at 300 °C, where they differ by up to 0.75 eV, or 38% of its mean size.", "by_other_methods": {"about": "Enthalpy at 298 K, partly from measurement. The gases and the solid's free atoms are in each method, in Gaussians, with rev-vdW-DF2's vibrations. The atoms condense by their elements' measured enthalpies of sublimation (CRC Handbook, 2000), and a compound forms from its elements in rev-vdW-DF2. It has no spin–orbit coupling, whose lowering of a heavy atom would put deposition further downhill. No rate or simulation uses it. Against the tabulated enthalpies of 12 reductions of gaseous halides and oxides by H₂, the mean absolute error was 0.46 eV (20% of the mean size) in ωB97M-V, 0.55 (23%) in ωB97M(2) and 0.35 (15%) in CCSD(T). So ωB97M-V missed our pass mark (0.5 eV and 15%). On the 26 reactions by which the slabs' methods were checked, the mean absolute error was 0.72 eV (21% of the mean size) in ωB97M-V, 0.85 (25%) in ωB97M(2) and 0.32 (9.4%) in CCSD(T). On the 3 that burn ligands, the mean absolute error was 1.68 eV (2.7% of the mean size) in ωB97M-V, 1.68 (2.7%) in ωB97M(2) and 0.32 (2.1%) in CCSD(T) (on the 1 that gave a value). No scored case had Rh or Ir.", "enthalpy_at_25_°C_eV": {"ωB97M-V": -0.18, "ωB97M(2)": 0.4}}}, "doses": [{"dose": "[RhCl(PF3)2]2", "sum": "1/2 [RhCl(PF3)2]2(g) + 1/2 Zn* → Rh(s) + 1/2 ZnCl2(g) + 2 PF3(g)", "steps": [{"step": "[RhCl(PF3)2]2(g) → 2 RhCl(PF3)2*", "times": "1/2", "rev-vdW-DF2": [-4.31, 0.0, 3.5, 3.5, 3.4], "r²SCAN+rVV10": [-5.19, 0.0, 3.5, 3.5, 3.4], "optB88-vdW": [-4.4, 0.0, 3.5, 3.5, 3.4], "RPBE": [-1.32, 0.0, 3.5, 2.3, 0.3]}, {"step": "RhCl(PF3)2* → RhCl(PF3)* + PF3*", "rev-vdW-DF2": [-0.41, 0.13, 11.8, 12.0, 12.2], "r²SCAN+rVV10": [-0.51, 0.19, 11.1, 11.5, 11.7], "optB88-vdW": [-0.37, 0.13, 11.8, 12.0, 12.2], "RPBE": [-0.46, 0.08, 12.3, 12.5, 12.6], "bonds_at_the_saddle": "Rh–P 3.09 Å", "log10_prefactor": 13.1}, {"step": "RhCl(PF3)* → RhCl* + PF3*", "rev-vdW-DF2": [0.23, 0.46, 8.0, 8.9, 9.5], "r²SCAN+rVV10": [0.29, 0.5, 7.6, 8.6, 9.2], "optB88-vdW": [0.2, 0.46, 8.0, 8.8, 9.4], "RPBE": [0.17, 0.53, 7.3, 8.3, 9.0], "bonds_at_the_saddle": "Rh–P 3.26 Å", "log10_prefactor": 12.9}, {"step": "PF3* → PF3(g)", "times": "2", "rev-vdW-DF2": [1.81, 1.81, -1.8, 1.4, 3.5], "r²SCAN+rVV10": [2.28, 2.28, -6.7, -2.7, 0.1], "optB88-vdW": [1.81, 1.81, -1.8, 1.4, 3.6], "RPBE": [1.2, 1.2, 4.7, 6.7, 8.1], "log10_prefactor": 17.3}, {"step": "RhCl* → Rh* + Cl*", "rev-vdW-DF2": [-0.02, 0.23, 10.1, 10.5, 10.8], "r²SCAN+rVV10": [-0.03, 0.24, 10.0, 10.4, 10.8], "optB88-vdW": [0.03, 0.26, 9.7, 10.2, 10.6], "RPBE": [0.07, 0.32, 9.2, 9.7, 10.2], "bonds_at_the_saddle": "Rh–Cl 2.86 Å", "log10_prefactor": 12.5}, {"step": "Zn* + Cl* → ZnCl*", "times": "1/2", "rev-vdW-DF2": [0.24, 0.42, 8.5, 9.2, 9.8], "r²SCAN+rVV10": [0.23, 0.42, 8.4, 9.2, 9.8], "optB88-vdW": [0.17, 0.36, 9.0, 9.7, 10.2], "RPBE": [-0.29, 0.3, 9.7, 10.3, 10.7], "bonds_at_the_saddle": "Zn–Cl 2.54 Å", "log10_prefactor": 12.9}, {"step": "ZnCl* + Cl* → ZnCl2*", "times": "1/2", "rev-vdW-DF2": [0.35, 0.47, 7.3, 8.2, 8.8], "r²SCAN+rVV10": [0.31, 0.47, 7.3, 8.2, 8.8], "optB88-vdW": [0.29, 0.42, 7.8, 8.6, 9.2], "RPBE": [0.49, 0.74, 4.5, 5.9, 6.8], "bonds_at_the_saddle": "Zn–Cl 2.48 Å", "log10_prefactor": 12.3}, {"step": "ZnCl2* → ZnCl2(g)", "times": "1/2", "rev-vdW-DF2": [1.86, 1.86, -3.7, -0.4, 1.9], "r²SCAN+rVV10": [2.27, 2.27, -8.1, -4.0, -1.2], "optB88-vdW": [1.9, 1.9, -4.2, -0.8, 1.6], "RPBE": [0.72, 0.72, 8.4, 9.6, 10.4], "log10_prefactor": 15.9}, {"step": "Rh* → Rh(s)", "reaction_energy_eV": {"rev-vdW-DF2": -1.55, "r²SCAN+rVV10": -1.62, "optB88-vdW": -1.47, "RPBE": -1.36}}]}, {"dose": "Zn(C2H5)2", "sum": "1/2 Zn(C2H5)2(g) → 1/2 Zn* + 1/2 C2H4(g) + 1/2 C2H6(g)", "steps": [{"step": "Zn(C2H5)2(g) → Zn(C2H5)* + C2H5*", "times": "1/2", "note": "No minimum was found for Zn(C2H5)2*, whose pieces stand for it.", "rev-vdW-DF2": [-2.29, 0.0, 4.9, 4.8, 4.8], "r²SCAN+rVV10": [-2.63, 0.0, 4.9, 4.8, 4.8], "optB88-vdW": [-2.35, 0.0, 4.9, 4.8, 4.8], "RPBE": [-1.11, 0.0, 4.9, 4.8, 4.8]}, {"step": "C2H5* → C2H4* + H*", "times": "1/2", "rev-vdW-DF2": [-0.37, 0.36, 9.6, 10.1, 10.5], "r²SCAN+rVV10": [-0.46, 0.32, 10.0, 10.4, 10.8], "optB88-vdW": [-0.28, 0.48, 8.4, 9.1, 9.6], "RPBE": [-0.21, 0.51, 8.0, 8.8, 9.4], "bonds_at_the_saddle": "C–H 1.33 Å", "log10_prefactor": 13.3}, {"step": "Zn(C2H5)* + H* → Zn* + C2H6*", "times": "1/2", "rev-vdW-DF2": [-0.15, 1.17, 0.5, 2.6, 4.1], "r²SCAN+rVV10": [-0.06, 1.2, 0.2, 2.4, 3.9], "optB88-vdW": [-0.22, 1.19, 0.3, 2.4, 4.0], "RPBE": [0.02, 1.38, -1.8, 0.7, 2.5], "bonds_at_the_saddle": "Zn–C 2.18 Å, C–H 1.64 Å", "log10_prefactor": 12.9}, {"step": "C2H4* → C2H4(g)", "times": "1/2", "rev-vdW-DF2": [1.26, 1.26, 3.3, 5.4, 6.9], "r²SCAN+rVV10": [1.49, 1.49, 0.7, 3.3, 5.1], "optB88-vdW": [1.23, 1.23, 3.6, 5.7, 7.2], "RPBE": [0.51, 0.51, 11.2, 12.0, 12.5], "log10_prefactor": 16.5}, {"step": "C2H6* → C2H6(g)", "times": "1/2", "rev-vdW-DF2": [0.29, 0.29, 11.2, 11.6, 11.9], "r²SCAN+rVV10": [0.4, 0.4, 10.1, 10.7, 11.1], "optB88-vdW": [0.35, 0.35, 10.6, 11.1, 11.5], "RPBE": [-0.22, 0.0, 13.0, 13.1, 13.1], "log10_prefactor": 14.2}]}]}, "competing_reactions": {"fastest_steps_of_each_reactant_and_ligand": {"RhCl(PF3)2*": [{"step": "RhCl(PF3)2* → Rh(PF3)2* + Cl*", "rev-vdW-DF2": [-0.06, 0.07, 12.2, 12.3, 12.4], "r²SCAN+rVV10": [0.01, 0.2, 10.8, 11.2, 11.5], "optB88-vdW": [-0.04, 0.06, 12.3, 12.5, 12.5], "RPBE": [-0.27, 0.0, 13.0, 13.1, 13.1], "bonds_at_the_saddle": "Rh–Cl 3.15 Å", "log10_prefactor": 13.0}, {"step": "RhCl(PF3)2* + Zn* → Rh(PF3)2* + ZnCl*", "note": "Its top is the highest of several saddles.", "rev-vdW-DF2": [0.18, 0.18, 12.0, 12.1, 12.2], "r²SCAN+rVV10": [0.25, 0.25, 10.7, 11.0, 11.3], "optB88-vdW": [0.13, 0.13, 12.4, 12.4, 12.5], "RPBE": [-0.56, 0.0, 13.0, 13.1, 13.1], "bonds_at_the_saddle": "Rh–Cl 2.53 Å, Cl–Zn 3.49 Å", "log10_prefactor": 13.7}, {"step": "RhCl(PF3)2* → RhCl(PF3)* + PF3*", "values": "as above"}, {"step": "RhCl(PF3)2* → RhCl(PF3)2(g)", "rev-vdW-DF2": [3.33, 3.33, -16.4, -10.4, -6.2], "r²SCAN+rVV10": [3.86, 3.86, -22.2, -15.1, -10.2], "optB88-vdW": [3.39, 3.39, -17.1, -11.0, -6.7], "RPBE": [1.48, 1.48, 3.2, 5.8, 7.6], "log10_prefactor": 18.8}], "PF3*": [{"step": "PF3* → PF2* + F*", "rev-vdW-DF2": [0.43, 1.0, 2.6, 4.4, 5.6], "r²SCAN+rVV10": [0.32, 1.05, 2.0, 3.9, 5.3], "optB88-vdW": [0.46, 1.03, 2.2, 4.1, 5.4], "RPBE": [0.61, 1.19, 0.5, 2.7, 4.2], "bonds_at_the_saddle": "P–F 2.23 Å", "log10_prefactor": 13.1}, {"step": "PF3* → PF3(g)", "values": "as above"}], "C2H5*": [{"step": "C2H5* → CH3CH* + H*", "rev-vdW-DF2": [-0.36, 0.3, 10.5, 10.8, 11.1], "r²SCAN+rVV10": [-0.46, 0.25, 11.0, 11.2, 11.4], "optB88-vdW": [-0.18, 0.41, 9.3, 9.9, 10.3], "RPBE": [-0.21, 0.45, 8.9, 9.5, 10.0], "bonds_at_the_saddle": "C–H 1.58 Å", "log10_prefactor": 13.5}, {"step": "C2H5* → C2H4* + H*", "values": "as above"}, {"step": "C2H5* → CH2* + CH3*", "rev-vdW-DF2": [0.04, 0.98, 3.4, 5.0, 6.2], "r²SCAN+rVV10": [-0.12, 0.97, 3.5, 5.2, 6.3], "optB88-vdW": [0.26, 1.12, 1.9, 3.8, 5.1], "RPBE": [0.4, 1.2, 1.0, 3.1, 4.5], "bonds_at_the_saddle": "C–C 1.99 Å", "log10_prefactor": 13.6}]}, "the_precursor_alone": {"about": "One dose and purge of the precursor on the clean face at 400 °C, in rev-vdW-DF2's simulation.", "gases_given_off_less_taken_up_per_nm2": {"PF3(g)": 16, "[RhCl(PF3)2]2(g)": -3.3, "RhCl(PF3)2(g)": -1.6, "Cl2(g)": 0.57}, "left_on_each_nm2": {"Cl*": 7.1}, "doubt": "For its gases to leave at 400 °C, the model's crowding has to weaken their binding: Cl2's by at least 2.1 eV. On a real face they may stay, or react in another way.", "one_of_its_routes": "[RhCl(PF3)2]2(g) → 2 Rh(s) + 4 PF3(g) + 2 Cl*", "steps": [{"step": "[RhCl(PF3)2]2(g) → 2 RhCl(PF3)2*", "values": "as above"}, {"step": "RhCl(PF3)2* → RhCl(PF3)* + PF3*", "times": "2", "values": "as above"}, {"step": "RhCl(PF3)* → RhCl* + PF3*", "times": "2", "values": "as above"}, {"step": "PF3* → PF3(g)", "times": "4", "values": "as above"}, {"step": "RhCl* → Rh* + Cl*", "times": "2", "values": "as above"}, {"step": "Rh* → Rh(s)", "times": "2", "values": "as above"}]}, "by_thermodynamics": {"about": "Each reactant's most favourable overall reaction by itself or with the film, whatever its rate, among the calculated solids and this network's gases, by rev-vdW-DF2's free energy at 300 °C.", "[RhCl(PF3)2]2": {"reaction": "[RhCl(PF3)2]2(g) → 2 Rh(s) + 4 PF3(g) + Cl2(g)", "electronic energy, and free energy at 200, 300 and 400 °C with each gas at 1 bar, in eV": {"rev-vdW-DF2": [3.83, 0.48, -0.14, -0.76], "r²SCAN+rVV10": [5.17, 1.83, 1.2, 0.59], "optB88-vdW": [3.93, 0.59, -0.03, -0.65], "RPBE": [3.63, 0.29, -0.34, -0.95]}, "agreement": "The functionals disagree on the sign at 300 °C, where they differ by up to 1.54 eV, or 360% of its mean size."}, "Zn(C2H5)2": {"reaction": "Rh(s) + Zn(C2H5)2(g) → RhZn(s) + 3/2 C(s) + 5/2 CH4(g)", "electronic energy, and free energy at 200, 300 and 400 °C with each gas at 1 bar, in eV": {"rev-vdW-DF2": [-3.01, -3.75, -3.89, -4.02], "r²SCAN+rVV10": [-3.35, -4.09, -4.23, -4.36], "optB88-vdW": [-3.02, -3.77, -3.9, -4.03], "RPBE": [-2.58, -3.32, -3.46, -3.59]}, "agreement": "The functionals agree on the sign at 300 °C, where they differ by up to 0.77 eV, or 20% of its mean size."}}, "decomposition_in_the_gas": {"method": "Single points in Gaussian bases in our DFT code, on PBE0-D3(BJ) structures, for the single steps that a search with the learned potential OrbMol-v2 found likeliest. Saddles have transition-state theory's rates, and bonds that break without one a ceiling, from rejoining at every collision. The rates are for 10 Pa of the vapour in 100 Pa of N2, and are forward ones alone, so less is lost where the products rejoin. Surfaces, chains and routes of several steps aren't counted, and can be far faster. Against 5 measured rates of silanes' and aluminium alkyls' eliminations at high pressure, the rates were off by a mean factor of 18.1 in ωB97M-V, 19.8 in PBE0-D3(BJ) and 86.0 in r²SCAN-D4. As free-energy barriers, in ωB97M-V, 8 differences between them of over 0.2 eV (0.68 on average) were 29% off, and 100% had the right sign. So ωB97M-V missed our pass mark (tenfold, with differences under 50% off and 85% right in sign). No transition metal's rate was checked, nor the slowing at low pressure. These rates aren't in the simulation.", "[RhCl(PF3)2]2": {"fastest_at_400_°C": "Rh2Cl2(PF3)4 → Rh2Cl2(PF3)3 + PF3", "log10 of a ceiling on the calculated channels' forward rate per second at 200, 300 and 400 °C": {"ωB97M-V": [-3.0, 1.0, 3.8], "PBE0-D3(BJ)": [-5.1, -0.7, 2.4], "r²SCAN-D4": [-7.0, -2.3, 1.1], "ωB97M(2)": [-5.8, -1.3, 1.9]}, "notes_on_the_results": {"doubts": ["The splitting of Rh2Cl2(PF3)4 isn't counted as decomposition. In ωB97M-V, under 0.1% of the formula units in 10 Pa are single RhCl(PF3)2 at 100 °C, and 0.626% at 400 °C. The total lacks their reactions with each other, and the oligomers' own channels, but for a neutral ligand's loss."]}}, "Zn(C2H5)2": {"fastest_at_400_°C": "Zn(C2H5)2 → Zn(C2H5) + C2H5", "doubts": ["The total lacks Zn(C2H5)2 → Zn(CH3CH) + C2H6, which has no rate but may be faster."], "log10 of a ceiling on the calculated channels' forward rate per second at 200, 300 and 400 °C": {"ωB97M-V": [-8.5, -4.7, -1.7], "PBE0-D3(BJ)": [-8.0, -4.0, -0.7], "r²SCAN-D4": [-6.4, -2.9, 0.0], "ωB97M(2)": [-8.7, -5.0, -2.1], "CCSD(T)": [-8.4, -4.7, -2.1]}}}}, "simulated_growth": {"about": "Simulated every 25 °C. Growth is the metal's atoms a nm² in the last cycle, and counts from 0.15. It's unlimited, as in chemical vapour deposition, if it's over 30 or if a dose of the precursor by itself still deposits over a quarter as much after 200 to 1,900 s of it, on the shared steps, which lack any traps or routes that this cycle's add. That deposit may then still be changing, by tenfold or more. What one reactant deposits otherwise is named at about that share, and etching is a net loss of the metal. Such rates assume an endless supply of gas. Self-limited growth needn't be saturated, since the cycle may clear the residues that stop a reactant by itself. A window is where growth is self-limited, the metal's share of the deposit is within 9 at.% of the film's, the precursor doesn't go on depositing with its residues, and no foreign solid is named. One is named only if it's favoured at the end of every dose (in unlimited growth, of the precursor's), among the elements and the incomplete set of compounds, nearly all binary, that were calculated. The face also has to hold over one atom a nm² of each of its foreign elements, even if only in whole ligands, so a solid may be favoured within a window too. Of several, the one that gains most for each of its atoms is named, though another may be more stable. Wherever growth passed those tests as self-limited, up to five cycles were also run with the precursor's dose 100 times as long, and likewise with that of any co-reactant with Al or Zn. The precursor's part of a deposit is its metal, and that co-reactant's is all the rest. Unless that part was then under 4.5 atoms a nm², or under 7.5 times the usual growth, whole runs followed with the dose 10 and 100 times as long, and one that swings gives its mean. A rise from one length to the next is steep if each usual dose's length adds over 0.15 atoms a nm², and over a quarter of the usual growth. Growth doesn't count as self-limited where that part passes 45 atoms a nm² (80 for the precursor on a metal, with a co-reactant of Si or B, or with one of Al or Zn where the precursor alone deposits under 0.15) with or after a steep rise, even if it then levels off. Where the hundredfold dose gave under 45, but over 13.5 and over 22.5 times the usual growth, a dose 1,000 times as long was run too, which counts only if its own rise is steep. All those runs start from the clean face, which a longer dose can poison sooner, so a rise can be missed. The amounts are given up to 400 °C, and not for the further runs. All four functionals put every checked deposition from a halide, a carbonyl or RuO4 too far uphill, by about half of its enthalpy's mean size, so a lack of growth, or etching, may be false even where they agree.", "doubt": "RhCl3 (which is assumed to be as volatile as RhI3) or Zn leaves as fast as its vapour pressure in the model allows at 200 to 650 °C in r²SCAN+rVV10; 525 °C in optB88-vdW. That rate is an upper bound, and the pressure can be several powers of ten off, so any etching, onset or end of growth there is unsure. At 275 to 325 °C in rev-vdW-DF2; 250 to 300 °C in optB88-vdW growth counts as unlimited only because it's over 30 atoms a nm². It may be saturated, since one layer of Zn can reduce about 45 of a monohalide. Growth counts as self-limited at 350 to 375 °C in rev-vdW-DF2; 325 to 375 °C in optB88-vdW, though it's unlimited at a lower temperature. Only thresholds tell the two apart, so it may still rise in step with the dose. Near or below the simulated amounts of CHC*, DFT's layers rebuild the face or react, so their saturation is unsure, and a real face may go on reacting.", "rev-vdW-DF2": {"°C": [100, 150, 200, 250, 300, 350, 400], "Rh in a cycle": [0, 0, 0.013, 29, 34, 25, 3.7], "Rh from the precursor alone": [0, 0, 0, 0.012, 0.007, 0.14, 1.1], "atoms a nm² in a cycle with longer doses of [RhCl(PF3)2]2": {"225 °C": {"times as long": [1, 10, 100, 1000], "Rh": [0.41, 13, 40, 41]}}, "at_200_°C_where_the_cycles_give_no_growth": {"left_on_each_nm2": {"Zn*": 16, "CH3C*": 7.0, "Zn(C2H5)*": 3.4, "CHC*": 0.43}, "most_limiting_step": "C2H2* → C2H2(g), in the dose and purge of Zn(C2H5)2. Its barrier on the bare face is 2.86 eV. Made ten times faster both ways, it raises the growth a few cycles later from 0.013 to 0.24, the most of 20 tried that pile up no residue. Over the last 20 of 200 more cycles the mean growth is 0.24 with that haste, and 0.013 without."}}, "r²SCAN+rVV10": {"outcomes": {"50 to 100 °C": "no growth of Rh, with solid C favoured", "125 °C": "no growth of Rh, with solid C favoured; the co-reactant by itself, from the clean face, goes on depositing its own metal", "150 to 250 °C": "the cycles deposit an excess of the co-reactant's metal, with solid C favoured; the co-reactant by itself, from the clean face, goes on depositing its own metal", "275 °C": "the cycles deposit an excess of the co-reactant's metal, off the film's composition, with solid C favoured; the co-reactant by itself, from the clean face, goes on depositing its own metal", "300 to 625 °C": "unlimited growth, off the film's composition, with solid C favoured; the co-reactant by itself, from the clean face, goes on depositing its own metal", "650 °C": "unlimited growth, with solid C favoured"}, "°C": [100, 150, 200, 250, 300, 350, 400], "Rh in a cycle": [0, 0, 0, 0.12, 52, 61, 59], "Zn in a cycle": [0.048, 2.7, 53, 630, 5100, 31000, 140000], "Rh from the precursor alone": [0, 0, 0, 0, 0.018, 0.0062, 0.12], "atoms from Zn(C2H5)2 alone, in one dose after a long exposure of the clean face": [0.053, 2.6, 52, 630, 5200, 31000, 140000], "still_changing_in_the_last_cycle": "75 °C", "at_125_°C_where_the_cycles_give_no_growth": {"left_on_each_nm2": {"Zn*": 16, "CH3C*": 8.0, "Zn(C2H5)*": 4.0, "H*": 0.62}}}, "optB88-vdW": {"outcomes": {"50 to 175 °C": "no growth of Rh, with solid C favoured", "200 to 225 °C": "self-limited growth, with solid C favoured", "250 to 300 °C": "unlimited growth, with solid C favoured", "325 to 375 °C": "self-limited growth, with solid C favoured", "400 to 650 °C": "unlimited growth, with solid C favoured"}, "°C": [100, 150, 200, 250, 300, 350, 400], "Rh in a cycle": [0, 0.0074, 0.63, 37, 33, 12, 2.2], "Rh from the precursor alone": [0, 0, 0, 0.018, 0.011, 0.2, 1.5], "atoms a nm² in a cycle with longer doses of [RhCl(PF3)2]2": {"200 °C": {"times as long": [1, 10, 100], "Rh": [0.63, 6.8, 47]}}, "at_175_°C_where_the_cycles_give_no_growth": {"left_on_each_nm2": {"Zn*": 16, "CH3C*": 7.6, "Zn(C2H5)*": 4.2, "CHC*": 0.12}, "most_limiting_step": "C2H2* → C2H2(g), in the dose and purge of Zn(C2H5)2. Its barrier on the bare face is 2.71 eV. Made ten times faster both ways, it raises the growth a few cycles later from 0.11 to 0.3, the most of 21 tried that pile up no residue. Over the last 20 of 200 more cycles the mean growth is 0.3 with that haste, and 0.11 without."}}, "RPBE": {"outcomes": {"50 to 150 °C": "no growth of Rh, with solid C favoured", "175 to 300 °C": "self-limited growth, with solid C favoured", "325 to 650 °C": "unlimited growth, with solid C favoured"}, "°C": [100, 150, 200, 250, 300, 350, 400], "Rh in a cycle": [0, 0.01, 21, 3.3, 3.1, 3.4, 5.5], "Rh from the precursor alone": [0.0052, 0, 0, 0.047, 0.54, 2.9, 10], "at_150_°C_where_the_cycles_give_no_growth": {"left_on_each_nm2": {"Zn*": 16, "CH3C*": 3.6, "CH*": 3.2, "Zn(C2H5)*": 1.3}, "most_limiting_step": "C2H2* → C2H2(g), in the dose and purge of Zn(C2H5)2. Its barrier on the bare face is 2.10 eV. Made ten times faster both ways, it raises the growth a few cycles later from 0.01 to 0.71, the most of 23 tried that pile up no residue. Over the last 20 of 200 more cycles the mean growth is 0.71 with that haste, and 0.01 without."}}, "rev-vdW-DF2, if every adsorbate crowds every other": {"50 to 200 °C": "no growth of Rh, with solid C favoured", "225 to 375 °C": "self-limited growth, with solid C favoured", "400 to 650 °C": "unlimited growth, with solid C favoured"}, "rev-vdW-DF2, if a metal atom can join or leave the film with one halogen, as at a kink": {"50 to 200 °C": "no growth of Rh, with solid C favoured", "225 to 250 °C": "self-limited growth, with solid C favoured", "275 to 325 °C": "unlimited growth, with solid C favoured", "350 to 375 °C": "self-limited growth, with solid C favoured", "400 to 650 °C": "unlimited growth, with solid C favoured"}}, "one_simulated_cycle": {"about": "Cycle 100 of rev-vdW-DF2's simulation at 350 °C, on each nm². Only the largest amounts are given.", "doses": [{"dose": "[RhCl(PF3)2]2", "gases_given_off_less_taken_up": {"PF3(g)": 50, "ZnCl2(g)": 12, "[RhCl(PF3)2]2(g)": -9.6, "RhCl(PF3)2(g)": -5.9, "HCl(g)": 0.76, "C2H2(g)": 0.044}, "left_after_its_purge": {"C2*": 5.3, "Cl*": 1.3, "C*": 0.087}}, {"dose": "Zn(C2H5)2", "gases_given_off_less_taken_up": {"C2H4(g)": 270000, "Zn(C2H5)2(g)": -210000, "Zn(g)": 210000, "H2(g)": 140000, "C2H6(g)": 110000, "C2H2(g)": 43000, "Zn(C2H5)Cl(g)": 1.3}, "left_after_its_purge": {"Zn*": 12, "C2*": 4.2, "C*": 1.0, "CHC*": 0.57, "CH*": 0.28}}]}, "simulated_window_up_to_400_°C": {"rev-vdW-DF2": "none", "r²SCAN+rVV10": "none", "optB88-vdW": "none", "RPBE": "none", "agreement": "No functional has one.", "rev-vdW-DF2, if every adsorbate crowds every other": "none", "rev-vdW-DF2, if a metal atom can join or leave the film with one halogen, as at a kink": "none", "self-limited growth, without the window's other conditions": {"rev-vdW-DF2": "225 to 250 and 350 to 375 °C", "r²SCAN+rVV10": "none", "optB88-vdW": "200 to 225 and 325 to 375 °C", "RPBE": "175 to 300 °C"}}}